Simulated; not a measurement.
{"formula": "LaScGa4", "space_group": "P6/mmm", "property": "plasma frequency and Fermi velocity", "method": {"name": "r²SCAN", "program": "The DFT code and BoltzTraP2 26.3.1", "known_error": "In our tests on 28 metals, its plasma frequencies missed the measured ones by 13% in the median and were mostly too high, most of all in the magnets Fe and FeSn, at 1.7 and 2.6 times the measured."}, "notes": ["BoltzTraP2 interpolated the bands from 336 irreducible k-points. The sums over the Fermi surface are at 300 K, without spin–orbit coupling. The plasma frequency is Drude's, unscreened. All electrons are taken to have one mean free path λ, which isn't calculated. Correlations that make electrons heavier are left out."], "caution": "The crystal's structure or ground state is in some doubt; see the notes after the results.", "values": {"plasma_frequency_eV": 4.14, "rms_fermi_velocity_1e5_m_per_s": 4.88, "resistivity_times_mean_free_path_1e-16_ohm_m2": 15.1, "lowest_plasma_frequency_eV": 3.84, "highest_plasma_frequency_eV": 4.28, "resistivity_times_mean_free_path_along_best_axis_1e-16_ohm_m2": 15.0, "resistivity_times_mean_free_path_along_worst_axis_1e-16_ohm_m2": 15.1}, "structure": {"cell": {"a": 4.363, "c": 7.384}, "sites": [["La", "1a", 0, 0, 0], ["Sc", "1b", 0, 0, 0.5], ["Ga", "4h", "1/3", "2/3", 0.2854]], "relaxed_in": "r²SCAN", "starting_structure": "a calculated one from the Alexandria database"}, "ground_state": {"method": "r²SCAN", "program": "dft", "energy_above_hull_meV_per_atom": 49, "magnetic_order": "none"}, "notes_on_the_results": {"notes": ["The plasma frequency is 4.28 eV in the ab plane and 3.84 along c, with a root mean square of 4.14. On their own k-mesh, these sums have 0.56 states per eV and atom at the Fermi level.", "The resistivity times λ is 15.1 × 10⁻¹⁶ Ω m² in the ab plane and 15.0 along c, with a harmonic mean of 15.1.", "The remaining notes are on the crystal's structure and ground state.", "Started from a learned potential's guess instead, DFT relaxes the crystal into another form, with space group P6/mmm and 21.09 Å³ per atom, which is 18 meV per atom lower, and which the energy above the hull doesn't count."]}, "run_times": {"this_property": ["r²SCAN single point with band energies, 2 runs (6 atoms, 486 k-points): 12 s (bands at 64 k-points) and 13 s (bands at 135 k-points) on 4 vCPUs (AMD EPYC).", "r²SCAN single point with band energies, 3 runs (6 atoms, 486 k-points): from 7 s to 8 s (both of those: bands at 320 k-points) on 16 vCPUs (AMD EPYC), summing to 23 s.", "BoltzTraP2, band interpolation and Boltzmann transport, 3 runs (6 atoms, 6 bands): from 5 s (64 irreducible k-points) to 8 s (336 irreducible k-points) on 4 vCPUs (AMD EPYC), summing to 20 s.", "Together these used 9.1 vCPU-minutes."]}}